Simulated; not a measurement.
{"formula": "SrCu2Se2", "space_group": "Fddd", "property": "relaxed structure and formation energy", "method": {"name": "r²SCAN", "program": "dft", "known_error": "On compounds other than oxides and halides in our tests, it missed measured formation enthalpies by 0.06 eV per atom and volumes by 1.6% on average. Its competing phases and elements may have used any of our builds. Put on one zero, their energies agreed within 0.13 meV per atom in nine of ten, but about one magnetic run in fifty ended in another state."}, "notes": ["A learned potential took the relaxation's first steps, and DFT finished it. No distortion of lower symmetry was looked for, except any that an order of spins or orbitals brings, so the crystal may be unstable against one.", "The hull is built from a list of measured and predicted phases of these elements, in the same method. Most of those were relaxed by a learned potential and then loosely by DFT, which in a few left the potential's cell as it was.", "In our tests the cohesive energies of 22 transition metals missed by 0.4 eV per atom on average, and a compound carries its elements' errors in proportion.", "The formation energy is relative to fcc Sr (ferromagnetic in r²SCAN, unlike the real metal; the moments lower that metal by about 8 meV per Sr atom), fcc Cu and trigonal Se.", "r²SCAN puts Cu's and Ag's filled d levels too high, so such a compound's gap is typically 0.6 to 1.1 eV too narrow, and can close."], "values": {"formation_energy_eV_per_atom": -0.94, "energy_above_hull_meV_per_atom": 106, "cohesive_energy_eV_per_atom": 3.87, "band_gap_eV": 0.84, "gap_is_direct": true, "least_direct_gap_eV": 0.84, "density_g_per_cm3": 5.76, "volume_Å3_per_atom": 21.48, "magnetic_order": "none", "dimensions_of_bonding": 3, "is_polar": false, "nearest_neighbours_Å": {"Cu–Se": 2.44, "Sr–Se": 3.06}, "neighbours": {"Sr": "6 Se (2 at 3.06 and 4 at 3.24 Å) [SrSe₆ octahedron, angles 81 to 101°]", "Cu": "4 Se (2 at 2.44 and 2 at 2.53 Å) and 1 Cu at 2.48 Å [CuSe₄ tetrahedron, angles 95 to 121°]", "Se": "4 Cu (2 at 2.44 and 2 at 2.53 Å) and 3 Sr (1 at 3.06 and 2 at 3.24 Å)"}, "shortest_distances_of_other_pairs_Å": {"Sr–Cu": 3.57}, "lowest_mixture_of_other_formulas": [{"formula": "Cu3Se2", "space_group": "P-42_1m", "share_of_atoms": 0.5, "formation_energy_eV_per_atom": -0.191, "structure_is_from": "the Materials Project"}, {"formula": "SrSe", "space_group": "Fm-3m", "share_of_atoms": 0.4, "formation_energy_eV_per_atom": -2.376, "structure_is_from": "the Materials Project"}, {"formula": "Cu", "share_of_atoms": 0.1}], "energy_above_that_mixture_meV_per_atom": 106}, "structure": {"origin_choice": 2, "cell": {"a": 8.268, "b": 9.857, "c": 10.542}, "sites": [["Sr", "8a", 0.125, 0.125, 0.125], ["Cu", "16f", 0.125, 0.4994, 0.125], ["Se", "16g", 0.125, 0.125, 0.4155]], "relaxed_in": "r²SCAN", "before_relaxation": {"source": "a calculated one from the Alexandria database", "space_group": "Fddd", "origin_choice": 2, "cell": {"a": 8.372, "b": 9.888, "c": 10.612}, "sites": [["Sr", "8a", 0.125, 0.125, 0.125], ["Cu", "16f", 0.125, 0.4977, 0.125], ["Se", "16g", 0.125, 0.125, 0.4159]]}}, "notes_on_the_results": {"notes": ["Through its 6 Se, Sr shares edges with 4 Sr and 6 Cu, and corners with 4 Sr (Sr–Se–Sr 165°) and 12 Cu. Through its 4 Se, Cu shares edges with 3 Sr and 3 Cu, and corners with 6 Sr and 6 Cu (Cu–Se–Cu 113 to 160°).", "Another structure of this formula, one built by analogy in space group Pnma, lies 71 meV per atom below the crystal. That structure has a formation energy of −1.011 eV per atom and 20.4 Å³ per atom, and is listed with 20 atoms in its primitive cell. On its own mesh of k-points, that structure's gap is 0.8 eV in r²SCAN (a full calculation, which looks between those k-points, may find it up to 1 eV narrower, or closed).", "No moments survive from a start with parallel spins.", "The band gap is direct, at Γ."]}, "run_times": {"relaxation_and_ground_state": ["The learned potential PET-MAD, first guess at the structure, which DFT may not use (10 atoms): 15 s on 4 vCPUs (Intel Xeon).", "r²SCAN single point, 3 runs (10 atoms): from 15 s (4×4×4 k-mesh, spin-polarised) to 26 s (6×6×6 k-mesh) on 4 vCPUs (Intel Xeon), summing to 57 s.", "r²SCAN relaxation (10 atoms, 105 k-points, 5 steps): 21 s on 4 vCPUs (Intel Xeon).", "r²SCAN single point with band energies (10 atoms, 5×5×5 k-mesh, bands at 110 k-points): 5 s on 16 vCPUs (AMD EPYC).", "r²SCAN single point with band energies (10 atoms, 5×5×5 k-mesh, bands at 4 k-points): 17 s on 4 vCPUs (Intel Xeon).", "Together these used 8.7 vCPU-minutes."]}}